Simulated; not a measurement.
{"formula": "Cs3CaCu2F9", "space_group": "C2", "property": "electric field gradients and quadrupole couplings", "method": {"name": "r²SCAN+U (U = 3 eV on Cu)", "program": "dft", "known_error": "In our tests on 74 crystals, none a known magnet or with a U, 83 quadrupole couplings lay typically 10% from the measured ones, but small ones can be far off, and in four salts with nearly degenerate d orbitals Fe's Mössbauer splittings were mostly 1.6 to 3 times too large."}, "notes": ["The gradients are for atoms at rest. Vzz is the tensor's principal value of largest size. A coupling is the size of eQVzz/h, for the isotope's tabulated quadrupole moment Q (Stone, IAEA, INDC(NDS)-0833, 2021). A site's number counts its element's sites in the structure's order.", "The gradients are those of the magnetic state, whose order, uneven filling of the orbitals or slight distortion can give a site a gradient or an asymmetry that the structure's symmetry forbids. Where it makes a site's atoms differ, the largest is given. An NQR line leaves out the hyperfine field of that order, which would split it.", "The remaining notes are on the crystal's structure and ground state.", "In our tests on five chlorides and bromides, the gap in r²SCAN with a U was up to 1.5 eV too narrow. We have tested no fluoride, whose gap may be several eV too narrow.", "r²SCAN+U can choose the wrong magnetic order, or give one to a crystal that really has none.", "With a U, an order of the d orbitals can distort a crystal far more than it really does."], "caution": "The crystal's structure or ground state is in some doubt; see the notes after the results.", "values": {"sites": {"Cs1": {"Vzz_1e21_V_per_m2": 3.77, "asymmetry": 0.49, "isotope": "133Cs", "quadrupole_coupling_size_MHz": 0.312, "highest_NQR_line_MHz": 0.065}, "Cs2": {"Vzz_1e21_V_per_m2": 3.83, "asymmetry": 0.26, "isotope": "133Cs", "quadrupole_coupling_size_MHz": 0.318, "highest_NQR_line_MHz": 0.068}, "Ca": {"Vzz_1e21_V_per_m2": 0.32, "asymmetry": 0.09, "isotope": "43Ca", "quadrupole_coupling_size_MHz": 0.318, "highest_NQR_line_MHz": 0.068}, "Cu": {"Vzz_1e21_V_per_m2": -21.9, "asymmetry": 0.49, "Vzz_axis": "at 87° to its shortest bond (to F)", "isotope": "63Cu", "quadrupole_coupling_size_MHz": 116, "highest_NQR_line_MHz": 60.5}, "F1": {"Vzz_1e21_V_per_m2": 13.4, "asymmetry": 0.01}, "F2": {"Vzz_1e21_V_per_m2": 4.2, "asymmetry": 0.02}, "F3": {"Vzz_1e21_V_per_m2": 9.47, "asymmetry": 0.11}, "F4": {"Vzz_1e21_V_per_m2": 8.44, "asymmetry": 0.11}, "F5": {"Vzz_1e21_V_per_m2": 11.2, "asymmetry": 0.1}}}, "structure": {"cell": {"a": 10.484, "b": 6.272, "c": 7.588, "beta": 93.91}, "sites": [["Cs", "2a", 0, 0, 0], ["Cs", "4c", 0.1714, 0.5117, 0.6792], ["Ca", "2b", 0, 0.0198, 0.5], ["Cu", "4c", 0.1545, 0.5104, 0.1768], ["F", "2a", 0, 0.4867, 0], ["F", "4c", 0.0761, 0.7668, 0.3349], ["F", "4c", 0.0846, 0.2866, 0.3189], ["F", "4c", 0.1853, 0.0056, 0.6717], ["F", "4c", 0.2304, 0.7033, 0.028]], "relaxed_in": "r²SCAN+U (U = 3 eV on Cu)", "starting_structure": "a calculated one from the Alexandria database"}, "ground_state": {"method": "r²SCAN+U", "program": "dft", "energy_above_hull_meV_per_atom": 24, "magnetic_order": "antiferromagnetic"}, "notes_on_the_results": {"notes": ["By Löwdin's projections, Cu's d orbitals hold 9.16 electrons, and dxy + dx²−y² − (dxz + dyz)/2 − dz² is −0.74, with z along the axis of Vzz. These counts move charge from anions to cations, so they compare only between sites with like neighbours, and to about 0.03 electron. A positive imbalance makes Vzz more positive, but uneven p orbitals, which aren't counted, often outweigh it.", "The remaining notes are on the crystal's structure and ground state.", "The crystal's relaxation began in space group P-3m1 with 15 atoms in the primitive cell, and didn't keep that symmetry.", "The electrons with a U may settle in several states, and this is the lowest that a search found in this cell."]}, "run_times": {"this_property": ["r²SCAN+U single point with electric field gradients (30 atoms, 72 k-points, spin-polarised): 61 s on 16 vCPUs (Intel Xeon).", "r²SCAN+U single point (30 atoms, 72 k-points, spin-polarised): 89 s on 16 vCPUs (Intel Xeon).", "Together these used 40 vCPU-minutes."]}}